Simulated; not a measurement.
{"material": "amorphous SiO₂/largely crystalline HfO₂ with an oxide layer of 75% Zr and 25% Ge", "family": "dipole layers between amorphous silica and largely crystalline hafnia", "design": {"dopant": "Zr", "codopant": "Ge", "share": 25}, "added_cations_1e14_per_cm2": {"Ge": 1.81, "Zr": 5.44}, "method": "Learned potentials made this structure. NEP89 quenched the two films, and PET-MAD relaxed them, and then, with every mass set to 25 u, melted the middle of the stack at 5000 K, held it at 3200 K for 4.5 ps, cooled it to 1400 K in 9 ps and then to 100 K, and relaxed it. r²SCAN at 500 eV (PAW, Γ point, dipole correction) then relaxed it for up to 12 steps, towards 0.12 eV/Å. Atoms tagged 0 stayed where the potentials put them, and those tagged 2 moved as one body. The undoped stacks' and crystalline oxides' values were calculated beforehand in the DFT code, with the same PAW files. A threshold shift is the vacuum step of a blank, which is the same stack with a layer of HfO₂, less this stack's.", "check_against_measurements": "This method missed its check: for six elements, differences between mean shifts were 0.32 V off, where 0.25 was allowed and predicting no change gives 0.44. That supports a large change's direction, and not its size. The other quantities are unchecked. No measured shift was compared for Ge. No measured shift was compared for Zr.", "limits": "There is no silicon channel, gate metal or fixed charge, and the layer was put at the interface by hand. The potentials have no explicit long-range electrostatics. PET-MAD's energies favour large dipoles more than r²SCAN's do, so it probably exaggerates differences between layers. The slab's free faces can set its gap. The melt's height is fixed by an assumed volume for each oxide, which the added thickness mostly repeats.", "note": "This is one small glass. Its step scatters from glass to glass by 0.6 to 1.2 V, depending on the layer, so only the mean of many is a prediction. A state's shares are as the DFT code divides it among the atoms, and another division would give other shares.", "zero_of_the_shifts": "The blank only adds HfO₂ to HfO₂, which should shift nothing, yet its vacuum step lies 0.26 ± 0.05 V from that of the stack with no layer, for an unknown cause. So the zero of these shifts is unsure by about that much, and those from the blank were mostly more negative than the measured ones. This layer's mean shift is negative from the blank and positive from the stack with no layer, so the calculation doesn't show which way it moves a threshold.", "threshold_shift_of_all_cells_V": {"mean": -0.097, "standard_error": 0.07, "cells": 127, "mean_from_the_stack_with_no_layer": 0.168}, "r2SCAN": {"vacuum_step_hafnia_less_silica_eV": -2.208, "slab_gap_eV": 4.176, "highest_filled_state_shares": {"O": 0.94, "Si": 0.0, "Hf": 0.05, "Ge": 0.0, "Zr": 0.01}, "lowest_empty_state_shares": {"O": 0.39, "Si": 0.0, "Hf": 0.61, "Ge": 0.0, "Zr": 0.0}, "threshold_shift_V": 1.063, "largest_force_left_eV_per_angstrom": 0.115, "dopants": {"Ge": {"effective_coordination_number": 3.95, "oxygen_bond_angstrom": 1.759, "share_of_its_oxygens_on_Si": 0.0, "share_of_its_oxygens_on_Hf": 0.88}, "Zr": {"effective_coordination_number": 5.44, "oxygen_bond_angstrom": 2.096, "share_of_its_oxygens_on_Si": 0.36, "share_of_its_oxygens_on_Hf": 0.6}}, "Si_O_Si_bridges": 42, "oxygens_on_one_Si": 12, "O_O_bonds": 0}, "structure_from_the_learned_potentials": {"cell_angstrom": [10.5, 10.5, 29.0], "elements": "O O O O O O O O O Si O O Si Si O Si Si Si O O O O O O O Si O O O O O Si O O O O O O O O O O Si Si Si O Si O O O Si O O O Si Si O O Si Si Si O Si O Si Si O O Si O Si Si O Hf O O Hf Hf Hf O O Hf Hf O O O O Hf O O O O Hf Hf Hf Hf Hf O O O O Hf Hf O O O Hf O Hf O O O Hf Hf O O Hf O O Hf O Hf O O O Hf Hf O O O O O O Hf O O O O O O O O O O Ge O Zr O O O O Zr O Ge Zr Zr O O O O O O Zr Zr O O O O", "tags": "011011101101010001010010001001110010000111001101111111010001000001001111211122121221111211221111112221122222122211212222221212211111221222121111111111111111111111111111", "positions_angstrom": [[2.528, 2.356, 7.758], [8.553, 7.048, 14.881], [9.848, 0.927, 10.29], [9.384, 2.866, 5.485], [2.878, 0.596, 12.059], [9.768, 3.463, 11.246], [2.491, 8.378, 14.112], [5.701, 1.542, 8.143], [4.139, 1.968, 10.237], [2.386, 8.505, 9.605], [9.777, 0.232, 5.755], [2.547, 7.847, 11.061], [1.121, 2.605, 8.532], [0.457, 1.606, 14.283], [4.651, 5.591, 5.215], [5.046, 5.304, 8.369], [5.757, 1.38, 6.53], [9.98, 9.909, 9.723], [10.267, 6.33, 7.57], [8.437, 1.592, 12.375], [6.161, 8.542, 7.873], [0.676, 4.146, 8.375], [5.501, 7.356, 15.246], [8.3, 8.687, 6.203], [2.06, 7.514, 8.356], [2.782, 2.344, 6.139], [3.727, 9.148, 16.319], [6.246, 7.569, 5.43], [6.214, 5.723, 7.338], [8.917, 9.062, 10.633], [1.07, 9.502, 9.757], [9.738, 5.076, 11.27], [2.756, 3.814, 5.451], [6.211, 10.37, 6.056], [6.716, 2.142, 10.492], [10.495, 1.789, 7.69], [9.468, 9.701, 8.209], [2.093, 6.323, 6.046], [4.251, 1.66, 5.917], [3.907, 9.076, 9.268], [1.566, 2.228, 10.087], [6.335, 8.237, 10.384], [6.706, 8.83, 6.376], [8.045, 3.649, 6.071], [9.475, 7.444, 16.171], [2.889, 3.234, 12.234], [3.29, 5.213, 6.034], [7.621, 8.057, 12.666], [5.99, 1.962, 13.078], [4.763, 6.622, 9.241], [2.82, 1.992, 11.16], [5.483, 4.018, 9.224], [6.712, 10.312, 11.711], [0.704, 5.672, 11.465], [1.117, 7.121, 7.085], [6.918, 1.392, 11.909], [1.428, 1.684, 5.49], [7.371, 4.934, 5.243], [9.78, 4.975, 8.337], [9.79, 1.904, 11.582], [6.162, 5.963, 5.732], [6.855, 2.518, 6.095], [9.676, 9.382, 6.638], [8.59, 4.231, 7.511], [10.389, 1.69, 6.059], [5.277, 8.164, 9.178], [3.717, 4.89, 7.564], [0.492, 8.458, 6.393], [7.435, 8.931, 11.318], [9.184, 5.414, 9.773], [5.482, 2.422, 9.489], [8.816, 7.143, 13.258], [3.525, 9.109, 23.785], [5.167, 6.876, 19.631], [10.477, 2.767, 20.071], [7.101, 8.011, 19.85], [1.776, 2.708, 23.355], [1.777, 7.957, 23.352], [2.271, 1.904, 16.479], [7.028, 6.668, 23.721], [2.121, 5.928, 17.994], [3.525, 5.293, 22.254], [5.276, 7.956, 23.353], [2.058, 0.474, 17.972], [5.176, 10.245, 14.463], [7.143, 5.454, 19.774], [10.496, 5.699, 20.109], [0.03, 0.044, 22.254], [3.519, 1.741, 14.673], [3.42, 8.046, 19.889], [0.024, 3.859, 23.778], [5.275, 9.424, 21.965], [1.622, 1.854, 19.673], [5.038, 1.667, 19.738], [6.753, 9.588, 18.648], [3.532, 9.49, 18.454], [8.886, 6.848, 19.591], [10.424, 8.174, 19.495], [0.027, 6.67, 23.721], [3.528, 1.419, 23.727], [1.777, 4.173, 21.963], [8.612, 0.477, 16.323], [5.446, 5.529, 15.935], [8.779, 9.428, 21.961], [1.778, 1.446, 21.773], [8.78, 6.698, 21.767], [8.776, 2.706, 23.348], [0.027, 9.111, 23.779], [9.026, 1.534, 19.611], [7.024, 3.857, 23.774], [5.273, 1.445, 21.767], [7.028, 1.418, 23.718], [0.242, 9.744, 18.171], [1.65, 6.932, 19.604], [5.276, 6.696, 21.769], [7.043, 4.66, 16.774], [5.275, 2.707, 23.348], [8.776, 4.176, 21.96], [8.782, 1.448, 21.765], [0.026, 5.292, 22.253], [1.779, 6.695, 21.769], [7.027, 0.041, 22.252], [0.231, 0.211, 20.03], [3.526, 3.86, 23.78], [9.746, 9.087, 16.36], [7.025, 5.293, 22.252], [3.526, 0.042, 22.258], [8.079, 2.946, 18.728], [5.138, 0.364, 18.212], [5.214, 8.314, 18.2], [3.567, 5.52, 20.124], [3.476, 0.28, 20.142], [1.779, 9.421, 21.961], [8.778, 7.96, 23.349], [6.93, 0.574, 20.115], [3.526, 6.668, 23.724], [0.027, 1.418, 23.724], [5.274, 4.174, 21.958], [5.014, 5.759, 17.942], [7.027, 9.109, 23.778], [3.354, 2.852, 19.878], [10.132, 1.192, 17.497], [5.488, 3.442, 18.935], [4.012, 2.831, 16.81], [5.43, 9.028, 15.726], [2.27, 5.763, 13.827], [3.142, 10.293, 13.858], [6.956, 9.454, 16.529], [9.486, 1.338, 14.809], [5.069, 4.085, 14.508], [1.435, 0.439, 14.93], [3.423, 4.318, 18.321], [8.791, 5.699, 12.465], [6.97, 4.219, 18.45], [2.996, 3.968, 14.049], [1.521, 7.125, 12.567], [7.013, 1.607, 16.164], [10.245, 7.857, 13.041], [1.234, 2.956, 14.919], [0.458, 6.842, 15.863], [1.816, 8.41, 17.822], [3.41, 5.375, 15.981], [2.352, 7.137, 15.997], [5.527, 2.071, 14.974], [8.845, 6.911, 17.573], [0.473, 1.632, 12.672], [8.637, 10.169, 18.442], [1.721, 3.131, 17.938]]}, "structure_after_r2SCAN": {"cell_angstrom": [10.5, 10.5, 29.0], "elements": "O O O O O O O O O Si O O Si Si O Si Si Si O O O O O O O Si O O O O O Si O O O O O O O O O O Si Si Si O Si O O O Si O O O Si Si O O Si Si Si O Si O Si Si O O Si O Si Si O Hf O O Hf Hf Hf O O Hf Hf O O O O Hf O O O O Hf Hf Hf Hf Hf O O O O Hf Hf O O O Hf O Hf O O O Hf Hf O O Hf O O Hf O Hf O O O Hf Hf O O O O O O Hf O O O O O O O O O O Ge O Zr O O O O Zr O Ge Zr Zr O O O O O O Zr Zr O O O O", "tags": "011011101101010001010010001001110010000111001101111111010001000001001111211122121221111211221111112221122222122211212222221212211111221222121111111111111111111111111111", "positions_angstrom": [[2.528, 2.356, 7.758], [8.48, 6.653, 14.787], [9.634, 0.742, 10.348], [9.384, 2.866, 5.485], [2.786, 0.413, 11.861], [9.801, 3.34, 10.878], [2.435, 8.138, 14.052], [5.701, 1.542, 8.143], [4.034, 1.984, 10.152], [2.37, 8.481, 9.623], [9.777, 0.232, 5.755], [2.496, 7.791, 11.076], [1.121, 2.605, 8.532], [0.296, 1.327, 14.126], [4.651, 5.591, 5.215], [5.046, 5.304, 8.369], [5.757, 1.38, 6.53], [9.96, 9.783, 9.728], [10.267, 6.33, 7.57], [8.334, 1.968, 12.359], [6.161, 8.542, 7.873], [0.676, 4.146, 8.375], [5.494, 6.904, 14.995], [8.3, 8.687, 6.203], [2.06, 7.514, 8.356], [2.782, 2.344, 6.139], [3.724, 8.409, 16.334], [6.246, 7.569, 5.43], [6.214, 5.723, 7.338], [8.996, 8.758, 10.561], [1.066, 9.482, 9.767], [9.761, 4.921, 11.169], [2.756, 3.814, 5.451], [6.211, 10.37, 6.056], [6.561, 1.947, 10.536], [10.495, 1.789, 7.69], [9.468, 9.701, 8.209], [2.093, 6.323, 6.046], [4.251, 1.66, 5.917], [3.882, 9.062, 9.292], [1.474, 2.098, 10.049], [6.272, 8.399, 10.415], [6.706, 8.83, 6.376], [8.045, 3.649, 6.071], [9.405, 6.998, 16.083], [2.789, 3.038, 12.231], [3.29, 5.213, 6.034], [7.623, 7.738, 12.556], [5.861, 1.565, 13.121], [4.811, 6.624, 9.265], [2.738, 1.865, 11.082], [5.487, 4.003, 9.233], [7.206, 10.22, 11.913], [0.749, 5.435, 11.439], [1.117, 7.121, 7.085], [6.927, 1.303, 11.968], [1.428, 1.684, 5.49], [7.371, 4.934, 5.243], [9.78, 4.975, 8.337], [9.675, 1.875, 11.485], [6.162, 5.963, 5.732], [6.855, 2.518, 6.095], [9.676, 9.382, 6.638], [8.59, 4.231, 7.511], [10.389, 1.69, 6.059], [5.271, 8.186, 9.179], [3.717, 4.89, 7.564], [0.492, 8.458, 6.393], [7.546, 8.777, 11.311], [9.189, 5.473, 9.754], [5.426, 2.396, 9.486], [8.797, 6.826, 13.188], [3.472, 8.674, 23.672], [5.138, 6.412, 19.531], [10.444, 2.344, 19.992], [7.166, 7.651, 19.734], [1.723, 2.273, 23.242], [1.723, 7.522, 23.239], [2.014, 1.488, 16.393], [6.974, 6.233, 23.608], [2.083, 5.521, 17.883], [3.472, 4.858, 22.141], [5.223, 7.522, 23.24], [2.053, 0.042, 17.871], [4.951, 9.879, 14.492], [7.05, 5.031, 19.667], [10.459, 5.286, 20.01], [-0.024, -0.391, 22.141], [3.333, 1.401, 14.553], [3.352, 7.588, 19.8], [-0.03, 3.424, 23.665], [5.222, 8.989, 21.852], [1.593, 1.433, 19.577], [4.98, 1.219, 19.608], [6.75, 9.194, 18.501], [3.488, 9.008, 18.372], [8.832, 6.419, 19.47], [10.306, 7.768, 19.342], [-0.026, 6.234, 23.608], [3.474, 0.984, 23.614], [1.723, 3.738, 21.85], [8.562, 0.053, 16.103], [5.443, 5.118, 15.801], [8.725, 8.993, 21.848], [1.725, 1.011, 21.66], [8.726, 6.264, 21.654], [8.723, 2.271, 23.235], [-0.026, 8.676, 23.666], [8.944, 1.162, 19.579], [6.97, 3.422, 23.661], [5.22, 1.01, 21.654], [6.974, 0.983, 23.605], [0.194, 9.368, 18.002], [1.565, 6.53, 19.472], [5.223, 6.261, 21.656], [7.013, 4.218, 16.635], [5.221, 2.272, 23.235], [8.722, 3.741, 21.847], [8.728, 1.013, 21.652], [-0.028, 4.858, 22.14], [1.725, 6.26, 21.656], [6.973, -0.394, 22.139], [0.145, -0.186, 19.872], [3.473, 3.425, 23.667], [9.642, 8.635, 16.279], [6.972, 4.858, 22.14], [3.473, -0.393, 22.145], [8.1, 2.597, 18.636], [5.087, -0.089, 18.091], [5.218, 7.903, 18.227], [3.548, 5.065, 20.003], [3.428, -0.156, 20.042], [1.726, 8.986, 21.848], [8.724, 7.524, 23.236], [6.882, 0.161, 20.005], [3.473, 6.233, 23.612], [-0.027, 0.983, 23.611], [5.22, 3.739, 21.845], [5.007, 5.33, 17.82], [6.973, 8.674, 23.665], [3.324, 2.42, 19.761], [10.299, 0.721, 17.042], [5.458, 2.97, 18.761], [3.854, 2.337, 16.72], [5.344, 8.538, 15.57], [2.262, 5.525, 13.883], [2.994, 10.044, 13.628], [6.867, 8.988, 16.38], [9.313, 0.922, 14.539], [4.993, 3.647, 14.479], [1.265, 0.106, 14.664], [3.376, 3.888, 18.187], [8.808, 5.385, 12.415], [6.922, 3.801, 18.312], [2.904, 3.63, 14.076], [1.528, 6.884, 12.543], [6.943, 1.175, 16.108], [10.23, 7.551, 13.028], [1.049, 2.635, 14.862], [0.391, 6.416, 15.801], [1.727, 8.01, 17.768], [3.4, 4.914, 15.944], [2.309, 6.684, 15.88], [5.371, 1.633, 15.02], [8.746, 6.44, 17.458], [0.371, 1.547, 12.539], [8.591, 10.002, 18.225], [1.625, 2.733, 17.877]]}, "run_times": ["melt and quench of 2 cells with the learned potential PET-MAD, 64 runs (168 atoms): 2,061 to 4,903 s each on 4 vCPUs (AMD EPYC, Intel Xeon).", "r²SCAN relaxation, 128 runs (168 atoms): 101 to 600 s each on 16 vCPUs (AMD EPYC, Intel Xeon).", "HSE06 single point, 4 runs (168 atoms): 434 to 776 s each on 16 vCPUs (AMD EPYC, Intel Xeon)."]}